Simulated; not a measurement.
{"formula": "Ti5NbIr2", "space_group": "P-4m2", "property": "a calculation that gave no result", "of": {"calculation": "magnetocrystalline anisotropy", "settings": {"functional": "r2SCAN", "self-consistent": false}}, "method": {"name": "magnetocrystalline anisotropy, for the crystal as relaxed in r²SCAN", "program": "dft"}, "caution": "The crystal's structure or ground state is in some doubt; see the notes after the results.", "structure": {"cell": {"a": 5.056, "c": 4.963}, "sites": [["Ti", "1a", 0, 0, 0], ["Ti", "4k", 0.2498, 0.5, 0.2465], ["Nb", "1d", 0, 0, 0.5], ["Ir", "2g", 0, 0.5, 0.7474]], "relaxed_in": "r²SCAN", "starting_structure": "a calculated one from the Open Quantum Materials Database"}, "ground_state": {"method": "r²SCAN", "program": "dft", "energy_above_hull_meV_per_atom": 0, "magnetic_order": "antiferromagnetic", "kind_of_order_is_decided_in_this_method": false}, "notes_on_the_results": {"notes": ["The anisotropy is not settled, since the spins' response to spin–orbit coupling could not be solved.", "The remaining notes are on the crystal's structure and ground state.", "The magnetic order is undecided, since the lowest states are too close to rank with confidence. DFT often gives a metal weak moments that the real one lacks, so this one's may not be real."]}, "run_times": {"this_calculation": ["r²SCAN single point with force-theorem magnetic anisotropy, stopped by an error (16 atoms, 144 k-points, spin-polarised): 74 s on 16 vCPUs (AMD EPYC)."]}}